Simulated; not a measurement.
{"formula": "CoAuO2", "space_group": "P6_3/mmc", "property": "lattice thermal conductivity", "of": {"temperature_K": 600}, "method": {"name": "the phonons' Boltzmann equation with three-phonon, four-phonon and isotope scattering, and wave-like tunnelling between branches, on forces from r²SCAN+U", "program": "The DFT code, phono3py 4.13 and FourPhonon 1.3, with our own scripts for the force constants", "known_error": "In our test of r²SCAN near 300 K on 44 crystals that are bonded in three dimensions, it lay typically 13% above single crystals' measured values and 50% above polycrystals', and one in ten was off by a factor of 2."}, "notes": ["The conductivity is a mean over directions, for the perfect lattice as it is at 0 K, whether or not that survives to this temperature.", "The force constants were fitted to the forces in 78 randomly displaced supercells, with Born charges found by perturbation theory with r²SCAN+U.", "The strongest bonds set the cubic forces' share, which says little of a loosely held atom.", "The carriers' medians are weighted by the heat that each mode carries, and that of the free path needn't be the product of the other two. These medians follow whichever modes still carry the heat, so more scattering can raise them.", "The carriers' speed along a direction is only its part that way, and the figures that name no direction are of the mean.", "Branches are counted from the lowest at each wavevector.", "The phonons' mesh has 1,445 wavevectors, and a listed mode's share of the heat is that of all its equivalent wavevectors together. The modes nearest Γ also stand for the longer waves that the mesh misses, so their shares, and those of the lowest frequencies, depend on the mesh.", "Tunnelling between branches is in the conductivity, and is left out of the shares of the heat and of the medians.", "The grains' walls are taken to scatter every phonon. The values by axis within one grain include tunnelling.", "The crystal is taken as perfectly ordered, and any mixing of its elements on one kind of site, as in a solid solution, would usually lower the conductivity, and greatly if their masses differ widely.", "Wavevectors q are in the reciprocal axes of the conventional cell.", "The values leave out spin–orbit coupling.", "The remaining notes are on the crystal's structure and ground state.", "In a compound of low-spin Fe, Co or Ni without moments, the gap in r²SCAN+U can be too wide as well as too narrow.", "With spin–orbit coupling a gap in r²SCAN+U is usually too narrow, so it needn't be nearer the real one than the gap without."], "caution": "Some of these results are doubtful; see the notes after them.", "structure": {"cell": {"a": 2.89, "c": 12.145}, "sites": [["Co", "2a", 0, 0, 0], ["Au", "2c", "1/3", "2/3", 0.25], ["O", "4f", "1/3", "2/3", 0.0783]], "relaxed_in": "r²SCAN+U (U = 2.3 eV on Co)", "starting_structure": "a calculated one from the Materials Project"}, "values": {"conductivity_W_per_m_K": 30, "conductivity_by_axis_W_per_m_K": {"a": 36, "b": 36, "c": 18}, "isotopically_pure_conductivity_W_per_m_K": 30, "conductivity_in_100_nm_grains_W_per_m_K": 21, "conductivity_by_axis_within_one_100_nm_grain_W_per_m_K": {"a": 27, "b": 27, "c": 9.3}, "frequency_below_which_heat_is_carried_in_100_nm_grains_cm-1": {"50%": 189, "90%": 342}, "percent_of_heat_by_the_lowest_three_branches_in_100_nm_grains": 15, "lattice_thermal_diffusivity_mm2_per_s": 8.7, "isochoric_heat_capacity_MJ_per_m3_K": 3.46, "heat_carriers": {"median_free_path_nm": 36, "median_speed_km_per_s": 4.0, "median_lifetime_ps": 8.3, "percent_of_heat_capacity_that_carries_half_the_heat": 4.8}, "heat_carriers_along_the_best_direction": {"median_speed_km_per_s": 3.4, "median_lifetime_ps": 7.1, "percent_of_heat_capacity_that_carries_half_the_heat": 3.2}, "heat_carriers_along_the_worst_direction": {"median_speed_km_per_s": 2.3, "median_lifetime_ps": 20, "percent_of_heat_capacity_that_carries_half_the_heat": 0.43}, "frequency_below_which_heat_is_carried_cm-1": {"50%": 157, "90%": 325}, "percent_of_heat_by_frequency_cm-1": {"0 to 50": 13, "50 to 100": 17, "100 to 150": 17, "150 to 200": 16, "200 to 250": 11, "250 to 300": 11, "300 to 350": 7, "350 to 400": 4, "over 400": 3}, "percent_of_heat_by_branch": {"1": 9, "2": 6, "3": 7, "4": 5, "5": 6, "6": 5, "7 to 24": 63}, "modes_that_carry_the_most_heat": [{"branch": 1, "at": "q = (1/17, 0, 0)", "equivalent_wavevectors": 6, "frequency_cm-1": 15, "speed_km_per_s": 2.1, "lifetime_ps": 240, "percent_of_heat": 1.3}, {"branch": 5, "at": "q = (1/17, 0, 2/5)", "equivalent_wavevectors": 12, "frequency_cm-1": 76, "speed_km_per_s": 5.7, "lifetime_ps": 23, "percent_of_heat": 1.3}, {"branch": 1, "at": "q = (0, 0, 1/5)", "equivalent_wavevectors": 2, "frequency_cm-1": 11, "speed_km_per_s": 2.0, "lifetime_ps": 890, "percent_of_heat": 1.1}, {"branch": 2, "at": "q = (0, 0, 1/5)", "equivalent_wavevectors": 2, "frequency_cm-1": 11, "speed_km_per_s": 2.0, "lifetime_ps": 890, "percent_of_heat": 1.1}, {"branch": 3, "at": "q = (1/17, 0, 1/5)", "equivalent_wavevectors": 12, "frequency_cm-1": 48, "speed_km_per_s": 4.7, "lifetime_ps": 23, "percent_of_heat": 1.1}, {"branch": 2, "at": "q = (1/17, 0, 1/5)", "equivalent_wavevectors": 12, "frequency_cm-1": 32, "speed_km_per_s": 3.4, "lifetime_ps": 39, "percent_of_heat": 1.0}, {"branch": 10, "at": "q = (2/17, 1/17, 2/5)", "equivalent_wavevectors": 24, "frequency_cm-1": 189, "speed_km_per_s": 6.6, "lifetime_ps": 7.3, "percent_of_heat": 0.9}, {"branch": 9, "at": "q = (2/17, 1/17, 2/5)", "equivalent_wavevectors": 24, "frequency_cm-1": 185, "speed_km_per_s": 6.7, "lifetime_ps": 7.1, "percent_of_heat": 0.9}], "heat_capacity_weighted_anharmonic_linewidth_percent_of_frequency": 1.1, "cubic_forces_at_classical_thermal_displacements_percent_of_harmonic": 19, "four_phonon_percent_of_heat_carrying_phonons_scattering": 12, "tunnelling_percent_of_conductivity": 1}, "ground_state": {"method": "r²SCAN+U", "program": "dft", "energy_above_hull_meV_per_atom": 0, "magnetic_order": "none"}, "notes_on_the_results": {"notes": ["The conductivity would be 28% higher without four-phonon scattering, and 6% lower in the relaxation-time approximation. The rise without four-phonon scattering is more than those collisions' share suggests, partly since it rests on modes with little other scattering, which are sampled coarsely.", "Our own correction for the longest sound waves, which phono3py's mesh samples poorly, gives 3% of the conductivity.", "By the fitted force constants, the lowest optical mode at Γ is 61 cm⁻¹, moving the atoms mostly perpendicular to c, with 67% of its kinetic energy on Co and 33% on O; and the lowest mode of the waves that double the cell, at A, is 29 cm⁻¹, moving the atoms mostly perpendicular to c, with 62% of its kinetic energy on Au, 25% on Co and 13% on O. Under 40 cm⁻¹ the fit can be off by tens of cm⁻¹, and can hide a weak instability. A mode can be low because its atoms are heavy, so these shares needn't show which atom is held most loosely.", "A separate calculation of its harmonic spectrum, by frozen waves, found no imaginary mode at its own wavevectors."]}, "run_times": {"this_property": ["Drawing of randomly displaced supercells: 1 s on 4 vCPUs (AMD EPYC).", "r²SCAN+U single point, 44 runs: from 10 s (24 atoms, 50 k-points) to 39 s (40 atoms, 24 k-points) on 16 vCPUs, summing to 13 min.", "r²SCAN+U single point, 38 runs: from 13 s (24 atoms, 32 k-points) to 46 s (32 atoms, 24 k-points) on 4 vCPUs (AMD EPYC), summing to 19 min.", "r²SCAN+U DFPT permittivity and Born charges with their ground state (8 atoms, 243 k-points, 432-point k-mesh for the density and further k-points of its own for the field's response): 61 s on 4 vCPUs (AMD EPYC).", "phono3py and FourPhonon, phonon Boltzmann transport with three-phonon scattering and randomly sampled four-phonon processes, after a fit of force constants to given forces (8 atoms, 1,445 three-phonon q-points): 5.0 min on 16 vCPUs (AMD EPYC).", "Together these used 6.1 vCPU-hours."]}}